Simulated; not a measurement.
{"material": "amorphous SiO₂/largely crystalline HfO₂ with an oxide layer of 75% Ta and 25% Lu", "family": "dipole layers between amorphous silica and largely crystalline hafnia", "design": {"dopant": "Lu", "codopant": "Ta", "share": 75}, "added_cations_1e14_per_cm2": {"Lu": 1.81, "Ta": 5.44}, "method": "Learned potentials made this structure. NEP89 quenched the two films, and PET-MAD relaxed them, and then, with every mass set to 25 u, melted the middle of the stack at 5000 K, held it at 3200 K for 4.5 ps, cooled it to 1400 K in 9 ps and then to 100 K, and relaxed it. r²SCAN at 500 eV (PAW, Γ point, dipole correction) then relaxed it for up to 12 steps, towards 0.12 eV/Å. Atoms tagged 0 stayed where the potentials put them, and those tagged 2 moved as one body. The undoped stacks' and crystalline oxides' values were calculated beforehand in the DFT code, with the same PAW files. A threshold shift is the vacuum step of a blank, which is the same stack with a layer of HfO₂, less this stack's.", "check_against_measurements": "This method missed its check: for six elements, differences between mean shifts were 0.32 V off, where 0.25 was allowed and predicting no change gives 0.44. That supports a large change's direction, and not its size. The other quantities are unchecked. No measured shift was compared for Lu.", "limits": "There is no silicon channel, gate metal or fixed charge, and the layer was put at the interface by hand. The potentials have no explicit long-range electrostatics. PET-MAD's energies favour large dipoles more than r²SCAN's do, so it probably exaggerates differences between layers. The slab's free faces can set its gap. The melt's height is fixed by an assumed volume for each oxide, which the added thickness mostly repeats.", "note": "This is one small glass. Its step scatters from glass to glass by 0.6 to 1.2 V, depending on the layer, so only the mean of many is a prediction. A state's shares are as the DFT code divides it among the atoms, and another division would give other shares.", "zero_of_the_shifts": "The blank only adds HfO₂ to HfO₂, which should shift nothing, yet its vacuum step lies 0.26 ± 0.05 V from that of the stack with no layer, for an unknown cause. So the zero of these shifts is unsure by about that much, and those from the blank were mostly more negative than the measured ones.", "threshold_shift_of_all_cells_V": {"mean": 0.035, "standard_error": 0.078, "cells": 127, "mean_from_the_stack_with_no_layer": 0.296}, "r2SCAN": {"vacuum_step_hafnia_less_silica_eV": -2.24, "slab_gap_eV": 3.0, "highest_filled_state_shares": {"Si": 0.03, "O": 0.94, "Hf": 0.0, "Ta": 0.0, "Lu": 0.03}, "lowest_empty_state_shares": {"Si": 0.01, "O": 0.34, "Hf": 0.05, "Ta": 0.59, "Lu": 0.01}, "threshold_shift_V": 0.7, "largest_force_left_eV_per_angstrom": 0.106, "dopants": {"Lu": {"effective_coordination_number": 5.1, "oxygen_bond_angstrom": 2.213, "share_of_its_oxygens_on_Si": 0.67, "share_of_its_oxygens_on_Hf": 0.25}, "Ta": {"effective_coordination_number": 4.85, "oxygen_bond_angstrom": 1.929, "share_of_its_oxygens_on_Si": 0.29, "share_of_its_oxygens_on_Hf": 0.61}}, "Si_O_Si_bridges": 44, "oxygens_on_one_Si": 10, "O_O_bonds": 0}, "structure_from_the_learned_potentials": {"cell_angstrom": [10.5, 10.5, 30.0], "elements": "Si O Si O O O O Si Si Si O Si Si O O O O O Si O O O Si Si O O Si O O Si Si O Si O O O O O Si O O Si O O O O O Si Si O O O O Si Si O O O O O O Si Si O O O O Si O Si O O O Hf Hf O Hf Hf O Hf Hf O O O O O O O O O Hf Hf Hf O O O O O O O Hf Hf Hf Hf O O O O Hf O O O Hf O O Hf O O O O O Hf O O O O O Hf O O O O Hf O Hf Hf Hf Hf O O O O O Hf O O Ta O O O Ta Lu O O O O O Ta Lu Ta O O O O O O Ta Ta O O", "tags": "11111001000011011001110101010110000100111000010100101100000111001011101122211121121121111122211112121112121211111212221211212212111211111211122111111111111111111111111111", "positions_angstrom": [[6.579, 7.051, 9.851], [5.373, 9.628, 18.863], [0.47, 4.215, 15.333], [8.996, 0.502, 15.66], [7.567, 0.173, 10.297], [4.228, 0.771, 6.113], [3.615, 0.023, 8.467], [9.853, 6.606, 10.154], [8.544, 1.323, 6.229], [1.654, 8.799, 6.733], [7.317, 7.693, 6.21], [6.32, 3.353, 6.265], [6.851, 7.474, 12.795], [7.603, 3.925, 9.656], [10.498, 6.438, 8.654], [6.578, 6.552, 11.495], [9.62, 5.111, 10.756], [3.289, 8.769, 6.564], [4.272, 9.977, 7.082], [6.149, 8.647, 9.878], [2.789, 9.07, 13.092], [7.969, 6.888, 13.837], [1.027, 1.058, 5.944], [6.199, 3.253, 9.233], [3.034, 5.487, 8.13], [10.193, 2.792, 15.076], [7.544, 6.204, 6.852], [8.459, 7.506, 10.201], [8.376, 9.32, 8.093], [5.085, 1.746, 11.529], [8.731, 3.776, 10.816], [3.107, 3.1, 7.239], [0.102, 6.146, 7.074], [7.594, 2.522, 5.68], [7.888, 10.376, 5.813], [9.542, 2.411, 10.495], [9.104, 5.886, 6.545], [1.35, 9.315, 8.275], [2.436, 3.469, 10.745], [9.94, 0.068, 9.866], [0.246, 7.504, 11.163], [2.081, 4.222, 7.774], [1.308, 1.248, 7.55], [0.946, 4.78, 6.767], [2.177, 1.953, 5.166], [1.199, 2.873, 11.6], [8.712, 1.345, 7.873], [6.414, 9.752, 10.975], [7.343, 9.203, 6.813], [6.665, 4.953, 6.272], [5.978, 2.046, 10.237], [1.139, 9.95, 5.686], [5.162, 0.091, 11.551], [3.957, 5.449, 9.491], [8.544, 0.18, 8.997], [5.803, 9.532, 7.205], [6.145, 2.661, 7.743], [0.892, 7.412, 6.424], [7.179, 6.339, 8.431], [8.042, 3.655, 12.301], [1.724, 3.54, 9.23], [7.465, 2.496, 13.309], [2.012, 0.276, 8.661], [4.918, 3.121, 5.428], [3.035, 5.005, 10.802], [10.025, 1.533, 5.584], [3.682, 2.495, 11.301], [0.398, 1.549, 10.867], [4.943, 4.194, 9.339], [3.613, 2.255, 5.939], [4.926, 6.684, 9.62], [8.485, 1.24, 13.254], [1.901, 9.579, 22.985], [8.907, 7.907, 24.116], [0.168, 5.471, 22.507], [0.157, 3.514, 21.535], [8.903, 2.566, 21.896], [8.752, 2.419, 16.654], [8.917, 4.481, 23.013], [3.712, 5.384, 18.716], [5.395, 8.059, 20.593], [7.158, 6.662, 24.243], [7.161, 3.571, 21.44], [7.06, 1.051, 21.723], [5.406, 1.515, 23.69], [0.081, 9.913, 17.611], [7.141, 9.011, 20.798], [6.704, 6.494, 16.971], [1.763, 4.223, 19.294], [2.892, 0.981, 17.558], [3.648, 0.18, 23.522], [7.15, 0.179, 23.534], [5.405, 7.916, 24.109], [0.167, 8.953, 20.412], [5.213, 4.658, 14.853], [10.409, 1.981, 17.887], [9.199, 6.788, 18.6], [3.66, 9.102, 24.826], [1.765, 6.68, 18.597], [8.908, 1.511, 23.706], [10.495, 0.411, 19.591], [1.926, 9.8, 16.787], [3.658, 0.263, 19.625], [3.668, 5.474, 22.506], [3.489, 6.217, 20.601], [1.907, 1.515, 23.688], [1.833, 1.54, 19.785], [1.896, 7.008, 22.309], [7.276, 5.339, 18.62], [3.59, 1.007, 21.655], [2.975, 6.36, 14.273], [5.503, 4.533, 18.924], [1.916, 2.557, 21.899], [5.418, 4.488, 23.003], [9.155, 4.366, 19.303], [0.147, 0.177, 23.533], [5.398, 7.008, 22.303], [3.658, 6.66, 24.246], [5.338, 1.534, 19.874], [0.153, 9.097, 24.834], [2.372, 9.314, 18.767], [7.041, 0.402, 19.73], [7.147, 9.1, 24.834], [3.97, 6.358, 16.809], [1.917, 4.485, 23.004], [0.158, 6.656, 24.252], [5.066, 7.09, 18.917], [7.173, 5.472, 22.505], [8.553, 9.508, 18.967], [0.268, 0.584, 12.23], [3.276, 3.93, 17.179], [5.407, 9.58, 22.974], [5.347, 8.068, 17.214], [0.197, 6.282, 20.603], [1.792, 2.676, 17.974], [8.893, 7.825, 20.349], [5.404, 2.561, 21.853], [1.904, 7.911, 24.114], [3.664, 3.549, 21.434], [0.473, 4.423, 16.993], [0.236, 0.961, 21.675], [8.911, 7.004, 22.308], [8.901, 9.575, 22.988], [1.937, 7.798, 20.267], [7.966, 4.204, 17.031], [5.912, 2.202, 12.869], [10.21, 0.649, 14.066], [7.692, 1.025, 17.721], [1.726, 0.933, 10.087], [6.852, 9.178, 16.549], [10.134, 7.557, 14.766], [9.534, 9.148, 11.429], [10.214, 5.58, 14.795], [7.269, 8.998, 12.225], [7.258, 6.34, 20.491], [1.989, 4.031, 14.856], [1.226, 8.109, 15.48], [0.122, 5.383, 18.823], [7.224, 5.218, 15.235], [8.556, 9.746, 17.049], [9.149, 8.042, 16.183], [8.852, 1.428, 20.074], [3.818, 8.944, 16.013], [9.88, 9.193, 13.714], [7.538, 3.051, 14.845], [1.193, 0.404, 15.173], [3.565, 4.993, 15.513], [3.665, 8.101, 14.22], [3.641, 8.988, 20.819], [5.466, 7.744, 13.664]]}, "structure_after_r2SCAN": {"cell_angstrom": [10.5, 10.5, 30.0], "elements": "Si O Si O O O O Si Si Si O Si Si O O O O O Si O O O Si Si O O Si O O Si Si O Si O O O O O Si O O Si O O O O O Si Si O O O O Si Si O O O O O O Si Si O O O O Si O Si O O O Hf Hf O Hf Hf O Hf Hf O O O O O O O O O Hf Hf Hf O O O O O O O Hf Hf Hf Hf O O O O Hf O O O Hf O O Hf O O O O O Hf O O O O O Hf O O O O Hf O Hf Hf Hf Hf O O O O O Hf O O Ta O O O Ta Lu O O O O O Ta Lu Ta O O O O O O Ta Ta O O", "tags": "11111001000011011001110101010110000100111000010100101100000111001011101122211121121121111122211112121112121211111212221211212212111211111211122111111111111111111111111111", "positions_angstrom": [[6.518, 7.036, 9.787], [4.938, 9.376, 18.612], [0.089, 4.021, 15.091], [8.633, 0.305, 15.462], [7.552, 0.123, 10.296], [4.228, 0.771, 6.113], [3.615, 0.023, 8.467], [9.817, 6.562, 10.148], [8.544, 1.323, 6.229], [1.654, 8.799, 6.733], [7.317, 7.693, 6.21], [6.32, 3.353, 6.265], [6.633, 7.426, 12.697], [7.611, 3.924, 9.586], [10.498, 6.438, 8.654], [6.463, 6.49, 11.402], [9.599, 5.069, 10.761], [3.289, 8.769, 6.564], [4.272, 9.977, 7.082], [6.14, 8.636, 9.773], [2.577, 8.909, 12.828], [7.742, 6.81, 13.722], [1.027, 1.058, 5.944], [6.192, 3.265, 9.215], [3.034, 5.487, 8.13], [9.881, 2.552, 14.858], [7.544, 6.204, 6.852], [8.414, 7.45, 10.202], [8.376, 9.32, 8.093], [4.976, 1.696, 11.392], [8.693, 3.749, 10.774], [3.107, 3.1, 7.239], [0.102, 6.146, 7.074], [7.594, 2.522, 5.68], [7.888, 10.376, 5.813], [9.505, 2.388, 10.478], [9.104, 5.886, 6.545], [1.35, 9.315, 8.275], [2.367, 3.479, 10.702], [9.932, 0.068, 9.866], [0.155, 7.444, 11.223], [2.081, 4.222, 7.774], [1.308, 1.248, 7.55], [0.946, 4.78, 6.767], [2.177, 1.953, 5.166], [1.152, 2.869, 11.576], [8.712, 1.345, 7.873], [6.327, 9.729, 10.887], [7.343, 9.203, 6.813], [6.665, 4.953, 6.272], [5.982, 2.037, 10.2], [1.139, 9.95, 5.686], [5.032, 0.05, 11.378], [3.938, 5.454, 9.486], [8.544, 0.18, 8.997], [5.803, 9.532, 7.205], [6.145, 2.661, 7.743], [0.892, 7.412, 6.424], [7.179, 6.339, 8.431], [7.912, 3.599, 12.218], [1.659, 3.55, 9.206], [7.299, 2.383, 13.131], [2.012, 0.276, 8.661], [4.918, 3.121, 5.428], [3.002, 5.0, 10.786], [10.025, 1.533, 5.584], [3.607, 2.477, 11.17], [0.366, 1.531, 10.841], [4.959, 4.222, 9.374], [3.613, 2.255, 5.939], [4.865, 6.72, 9.545], [8.284, 1.112, 13.032], [1.402, 9.301, 22.722], [8.408, 7.63, 23.852], [-0.332, 5.193, 22.244], [-0.341, 3.242, 21.284], [8.4, 2.299, 21.643], [8.335, 2.203, 16.465], [8.417, 4.204, 22.749], [3.247, 5.148, 18.43], [4.939, 7.792, 20.34], [6.658, 6.385, 23.98], [6.656, 3.303, 21.181], [6.578, 0.779, 21.464], [4.906, 1.238, 23.426], [-0.292, 9.666, 17.396], [6.69, 8.752, 20.52], [6.269, 6.263, 16.749], [1.274, 3.942, 19.044], [2.511, 0.716, 17.403], [3.149, -0.098, 23.259], [6.65, -0.098, 23.271], [4.905, 7.638, 23.846], [-0.282, 8.685, 20.156], [4.898, 4.442, 14.678], [9.987, 1.738, 17.671], [8.713, 6.533, 18.362], [3.16, 8.824, 24.562], [1.273, 6.409, 18.347], [8.408, 1.234, 23.442], [10.017, 0.172, 19.345], [1.557, 9.511, 16.564], [3.197, 0.005, 19.374], [3.168, 5.197, 22.242], [3.006, 5.938, 20.335], [1.407, 1.238, 23.424], [1.366, 1.281, 19.555], [1.397, 6.731, 22.045], [6.795, 5.093, 18.388], [3.099, 0.738, 21.404], [2.713, 6.141, 13.957], [5.023, 4.282, 18.669], [1.418, 2.282, 21.635], [4.918, 4.21, 22.739], [8.678, 4.104, 19.097], [-0.353, -0.1, 23.269], [4.899, 6.73, 22.04], [3.158, 6.383, 23.983], [4.865, 1.272, 19.636], [-0.346, 8.82, 24.571], [1.99, 8.997, 18.517], [6.58, 0.16, 19.45], [6.648, 8.823, 24.571], [3.525, 6.139, 16.544], [1.417, 4.208, 22.741], [-0.342, 6.379, 23.989], [4.589, 6.846, 18.656], [6.673, 5.194, 22.242], [8.153, 9.305, 18.73], [0.21, 0.596, 12.226], [2.826, 3.708, 16.921], [4.907, 9.303, 22.71], [4.944, 7.864, 16.981], [-0.286, 6.02, 20.351], [1.376, 2.409, 17.721], [8.438, 7.57, 20.092], [4.905, 2.281, 21.598], [1.404, 7.633, 23.851], [3.169, 3.274, 21.183], [0.014, 4.177, 16.748], [-0.266, 0.689, 21.42], [8.411, 6.727, 22.044], [8.402, 9.297, 22.725], [1.478, 7.531, 20.011], [7.533, 3.99, 16.839], [5.742, 2.114, 12.768], [9.962, 0.575, 13.953], [7.272, 0.806, 17.478], [1.705, 0.92, 10.088], [6.499, 8.914, 16.355], [9.8, 7.375, 14.49], [9.412, 9.098, 11.354], [9.833, 5.373, 14.552], [7.06, 8.952, 12.187], [6.76, 6.09, 20.25], [1.604, 3.853, 14.602], [0.922, 7.885, 15.228], [-0.352, 5.102, 18.584], [6.904, 5.052, 15.033], [8.204, 9.506, 16.804], [8.864, 7.838, 15.957], [8.371, 1.201, 19.822], [3.472, 8.738, 15.773], [9.625, 9.095, 13.572], [7.306, 2.893, 14.677], [0.912, 0.267, 15.098], [3.206, 4.779, 15.234], [3.369, 7.904, 13.976], [3.186, 8.714, 20.595], [5.223, 7.583, 13.548]]}, "run_times": ["melt and quench of 2 cells with the learned potential PET-MAD, 64 runs (170 atoms): 3,289 to 6,056 s each on 4 vCPUs (AMD EPYC, Intel Xeon).", "r²SCAN relaxation, 127 runs (170 atoms): 133 to 1,243 s each on 16 vCPUs (AMD EPYC, Intel Xeon).", "HSE06 single point, 4 runs (170 atoms): 658 to 1,104 s each on 16 vCPUs (AMD EPYC, Intel Xeon)."]}